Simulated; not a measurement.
{"material": "amorphous SiO₂/largely crystalline HfO₂ with an oxide layer of 75% Be and 25% Tb", "family": "dipole layers between amorphous silica and largely crystalline hafnia", "design": {"dopant": "Be", "codopant": "Tb", "share": 25}, "added_cations_1e14_per_cm2": {"Be": 5.44, "Tb": 1.81}, "method": "Learned potentials made this structure. NEP89 quenched the two films, and PET-MAD relaxed them, and then, with every mass set to 25 u, melted the middle of the stack at 5000 K, held it at 3200 K for 4.5 ps, cooled it to 1400 K in 9 ps and then to 100 K, and relaxed it. r²SCAN in our DFT code at 500 eV (PAW, Γ point, dipole correction) then relaxed it for up to 12 steps, towards 0.12 eV/Å. Atoms tagged 0 stayed where the potentials put them, and those tagged 2 moved as one body. The undoped stacks' and crystalline oxides' values were calculated beforehand in our DFT code, with the same PAW files. A threshold shift is the vacuum step of a blank, which is the same stack with a layer of HfO₂, less this stack's. The learned potential is poor for open 4f shells, so it melted Y in place of Tb, and only the DFT relaxation tells the two apart. There Tb is trivalent, with its 4f electrons held in the core, so their levels are left out of the gap.", "check_against_measurements": "This method missed its check: for six elements, differences between mean shifts were 0.32 V off, where 0.25 was allowed and predicting no change gives 0.44. That supports a large change's direction, and not its size. The other quantities are unchecked. No measured shift was compared for Be. No measured shift was compared for Tb.", "limits": "There is no silicon channel, gate metal or fixed charge, and the layer was put at the interface by hand. The potentials have no explicit long-range electrostatics. PET-MAD's energies favour large dipoles more than r²SCAN's do, so it probably exaggerates differences between layers. The slab's free faces can set its gap. The melt's height is fixed by an assumed volume for each oxide, which the added thickness mostly repeats.", "note": "This is one small glass. Its step scatters from glass to glass by 0.6 to 1.2 V, depending on the layer, so only the mean of many is a prediction. A state's shares are as our DFT code divides it among the atoms, and another division would give other shares.", "caution": "Some of these results are doubtful; see the notes after them.", "zero_of_the_shifts": "The blank only adds HfO₂ to HfO₂, which should shift nothing, yet its vacuum step lies 0.26 ± 0.05 V from that of the stack with no layer, for an unknown cause. So the zero of these shifts is unsure by about that much, and those from the blank were mostly more negative than the measured ones. This layer's mean shift is negative from the blank and positive from the stack with no layer, so the calculation doesn't show which way it moves a threshold.", "threshold_shift_of_all_cells_V": {"mean": -0.131, "standard_error": 0.073, "cells": 128, "mean_from_the_stack_with_no_layer": 0.133}, "r2SCAN": {"vacuum_step_hafnia_less_silica_eV": 0.403, "slab_gap_eV": 3.76, "highest_filled_state_shares": {"O": 0.96, "Si": 0.0, "Hf": 0.04, "Be": 0.0, "Tb": 0.0}, "lowest_empty_state_shares": {"O": 0.67, "Si": 0.24, "Hf": 0.01, "Be": 0.0, "Tb": 0.09}, "threshold_shift_V": -2.244, "largest_force_left_eV_per_angstrom": 0.096, "dopants": {"Be": {"effective_coordination_number": 3.24, "oxygen_bond_angstrom": 1.571, "share_of_its_oxygens_on_Si": 0.29, "share_of_its_oxygens_on_Hf": 0.82}, "Tb": {"effective_coordination_number": 4.44, "oxygen_bond_angstrom": 2.249, "share_of_its_oxygens_on_Si": 0.8, "share_of_its_oxygens_on_Hf": 0.5}}, "Si_O_Si_bridges": 42, "oxygens_on_one_Si": 12, "O_O_bonds": 0}, "structure_from_the_learned_potentials": {"cell_angstrom": [10.5, 10.5, 28.0], "elements": "O Si O Si O O Si Si O Si O Si O O O O Si O O O O Si Si O O O Si O O O O O Si O O O O Si O O O O Si O O Si Si Si O O O Si O O Si O O O O O O Si Si O O O O O Si Si Si Si O Hf O O Hf O O O Hf Hf O O O Hf O Hf O Hf O O Hf O O O O Hf O O O O O Hf Hf O O Hf Hf O O Hf Hf O Hf O O Hf O O O O O O O O Hf O Hf O Hf O O O O O O Hf O O O Hf Hf Hf Be O Be O O O Be O Be O O O Tb Be O Tb Be", "tags": "00111000011111000101011110011001010101110110101111110011011000000000001111222222211212111121222212111111212122222222212111122221112212121111211111111111111111111", "positions_angstrom": [[10.264, 2.8, 5.363], [2.263, 7.018, 6.908], [1.197, 4.264, 11.213], [9.042, 1.174, 10.701], [3.369, 4.535, 12.812], [3.798, 2.827, 8.153], [10.419, 5.594, 7.403], [8.931, 3.667, 5.872], [3.517, 6.931, 5.905], [7.958, 7.359, 13.73], [5.782, 2.047, 9.656], [4.164, 2.35, 9.636], [7.34, 4.712, 11.997], [3.802, 8.706, 10.169], [2.628, 7.058, 8.488], [5.298, 7.05, 7.728], [6.586, 6.3, 8.321], [8.482, 1.444, 12.187], [7.691, 7.498, 8.386], [8.846, 6.301, 10.474], [1.378, 5.684, 6.724], [8.44, 9.858, 15.664], [4.131, 10.321, 13.955], [9.279, 2.627, 9.966], [10.462, 0.368, 10.674], [4.754, 1.205, 6.211], [3.985, 2.627, 6.548], [7.937, 0.504, 9.714], [0.731, 5.138, 14.033], [5.816, 10.239, 8.182], [1.142, 0.468, 5.993], [2.632, 6.518, 17.763], [9.658, 3.0, 8.433], [4.93, 4.108, 14.678], [2.437, 2.69, 6.0], [3.796, 1.444, 14.24], [10.167, 6.987, 8.18], [7.337, 6.112, 11.195], [3.859, 3.606, 10.633], [5.72, 10.253, 10.826], [7.506, 3.908, 5.086], [1.318, 8.384, 10.493], [6.346, 0.491, 9.533], [3.308, 9.922, 7.303], [8.671, 0.73, 14.811], [5.055, 7.336, 6.141], [0.379, 9.536, 9.819], [9.046, 7.393, 9.246], [6.332, 5.946, 9.906], [6.335, 4.136, 16.653], [9.422, 8.839, 9.759], [2.716, 4.678, 11.344], [1.452, 8.335, 6.4], [1.031, 9.946, 8.4], [2.669, 7.57, 10.015], [3.484, 0.945, 10.146], [5.306, 8.948, 5.918], [2.956, 6.232, 10.876], [7.207, 7.374, 12.225], [5.923, 6.235, 5.276], [10.247, 4.506, 8.585], [1.723, 9.815, 6.978], [6.281, 4.722, 5.847], [6.855, 5.044, 7.336], [4.933, 3.802, 5.919], [8.547, 2.899, 7.255], [9.44, 5.187, 6.182], [0.447, 2.175, 7.848], [0.943, 2.064, 6.279], [4.836, 10.209, 6.876], [4.106, 10.101, 10.916], [8.209, 1.869, 13.777], [3.633, 6.229, 15.18], [6.08, 8.265, 18.225], [0.613, 6.382, 22.851], [0.608, 8.823, 22.912], [9.362, 2.435, 22.49], [2.358, 6.431, 20.892], [4.108, 6.38, 22.849], [2.359, 1.183, 20.908], [2.358, 7.677, 22.481], [2.778, 4.351, 14.814], [7.469, 9.842, 19.277], [9.359, 9.156, 21.099], [9.153, 3.21, 13.956], [5.861, 2.435, 22.49], [1.933, 2.275, 18.55], [6.012, 4.35, 18.622], [8.125, 7.536, 18.268], [2.312, 4.331, 18.238], [5.856, 6.435, 20.891], [1.487, 4.647, 16.439], [0.612, 5.018, 21.374], [2.359, 3.901, 21.093], [7.61, 8.824, 22.914], [0.61, 3.58, 22.909], [5.768, 2.324, 18.258], [9.359, 7.679, 22.482], [9.635, 9.924, 16.85], [10.045, 2.392, 16.908], [0.48, 10.319, 19.224], [0.21, 7.637, 18.826], [2.467, 9.198, 17.449], [9.438, 5.953, 18.537], [4.11, 10.27, 21.39], [8.441, 8.702, 14.5], [9.362, 6.431, 20.895], [2.576, 7.75, 15.964], [7.611, 10.271, 21.392], [5.861, 3.906, 21.095], [7.611, 1.138, 22.867], [2.36, 2.433, 22.49], [0.61, 10.27, 21.391], [9.363, 3.901, 21.091], [7.613, 5.018, 21.372], [0.613, 1.136, 22.867], [4.108, 8.822, 22.91], [10.293, 3.87, 15.641], [4.111, 1.136, 22.866], [7.806, 4.883, 19.278], [4.074, 4.597, 19.245], [9.371, 5.265, 16.698], [2.041, 0.819, 16.149], [5.861, 9.16, 21.103], [7.613, 3.58, 22.905], [5.86, 1.187, 20.908], [5.859, 7.678, 22.481], [3.152, 9.438, 14.938], [0.678, 0.977, 17.525], [0.865, 7.544, 15.184], [4.109, 5.017, 21.374], [2.359, 9.156, 21.099], [5.829, 6.256, 17.857], [9.36, 1.182, 20.909], [0.63, 4.918, 19.209], [7.608, 6.383, 22.845], [4.357, 8.282, 19.222], [9.288, 9.134, 18.761], [5.173, 8.14, 16.402], [4.066, 0.552, 19.35], [4.109, 3.578, 22.906], [5.218, 2.389, 16.138], [2.419, 7.958, 19.054], [5.555, 5.952, 15.861], [3.228, 10.309, 16.476], [4.718, 0.396, 16.511], [5.389, 1.303, 19.337], [6.958, 6.502, 14.653], [5.625, 9.884, 14.241], [6.653, 2.233, 14.036], [0.168, 6.567, 14.314], [7.094, 9.727, 16.534], [2.346, 1.619, 14.897], [3.599, 10.067, 12.424], [3.582, 3.369, 16.613], [9.356, 6.563, 13.425], [5.493, 3.587, 12.739], [2.816, 1.405, 19.451], [1.496, 2.8, 14.56], [9.892, 4.626, 12.321], [5.666, 9.649, 15.813]]}, "structure_after_r2SCAN": {"cell_angstrom": [10.5, 10.5, 28.0], "elements": "O Si O Si O O Si Si O Si O Si O O O O Si O O O O Si Si O O O Si O O O O O Si O O O O Si O O O O Si O O Si Si Si O O O Si O O Si O O O O O O Si Si O O O O O Si Si Si Si O Hf O O Hf O O O Hf Hf O O O Hf O Hf O Hf O O Hf O O O O Hf O O O O O Hf Hf O O Hf Hf O O Hf Hf O Hf O O Hf O O O O O O O O Hf O Hf O Hf O O O O O O Hf O O O Hf Hf Hf Be O Be O O O Be O Be O O O Tb Be O Tb Be", "tags": "00111000011111000101011110011001010101110110101111110011011000000000001111222222211212111121222212111111212122222222212111122221112212121111211111111111111111111", "positions_angstrom": [[10.264, 2.8, 5.363], [2.263, 7.018, 6.908], [1.32, 4.244, 11.071], [9.079, 1.141, 10.66], [3.488, 4.504, 12.72], [3.798, 2.827, 8.153], [10.419, 5.594, 7.403], [8.931, 3.667, 5.872], [3.517, 6.931, 5.905], [8.121, 7.316, 13.62], [5.871, 2.042, 9.589], [4.249, 2.322, 9.598], [7.345, 4.628, 11.944], [3.937, 8.672, 10.075], [2.628, 7.058, 8.488], [5.298, 7.05, 7.728], [6.586, 6.3, 8.321], [8.454, 1.392, 12.114], [7.691, 7.498, 8.386], [8.847, 6.208, 10.404], [1.378, 5.684, 6.724], [8.63, 9.792, 15.53], [4.304, 10.285, 13.832], [9.307, 2.617, 9.965], [10.504, 0.355, 10.665], [4.754, 1.205, 6.211], [3.985, 2.627, 6.548], [8.025, 0.482, 9.602], [0.854, 5.076, 13.897], [5.816, 10.239, 8.182], [1.142, 0.468, 5.993], [2.807, 6.475, 17.6], [9.658, 3.0, 8.433], [5.073, 4.082, 14.552], [2.437, 2.69, 6.0], [3.981, 1.428, 14.038], [10.167, 6.987, 8.18], [7.354, 6.031, 11.166], [3.966, 3.574, 10.579], [5.836, 10.252, 10.797], [7.506, 3.908, 5.086], [1.439, 8.412, 10.499], [6.428, 0.488, 9.492], [3.308, 9.922, 7.303], [8.855, 0.669, 14.69], [5.055, 7.336, 6.141], [0.434, 9.509, 9.843], [9.047, 7.367, 9.254], [6.326, 5.921, 9.887], [6.522, 4.095, 16.494], [9.49, 8.773, 9.827], [2.829, 4.66, 11.269], [1.452, 8.335, 6.4], [1.031, 9.946, 8.4], [2.764, 7.569, 10.006], [3.6, 0.903, 10.083], [5.306, 8.948, 5.918], [3.072, 6.228, 10.84], [7.29, 7.324, 12.155], [5.923, 6.235, 5.276], [10.247, 4.506, 8.585], [1.723, 9.815, 6.978], [6.281, 4.722, 5.847], [6.855, 5.044, 7.336], [4.933, 3.802, 5.919], [8.547, 2.899, 7.255], [9.44, 5.187, 6.182], [0.447, 2.175, 7.848], [0.943, 2.064, 6.279], [4.836, 10.209, 6.876], [4.224, 10.056, 10.846], [8.315, 1.819, 13.723], [3.787, 6.192, 15.029], [6.268, 8.216, 18.058], [0.808, 6.324, 22.675], [0.803, 8.766, 22.736], [9.558, 2.378, 22.313], [2.554, 6.373, 20.716], [4.304, 6.323, 22.673], [2.555, 1.126, 20.732], [2.554, 7.619, 22.305], [2.917, 4.319, 14.717], [7.658, 9.793, 19.093], [9.554, 9.098, 20.923], [9.276, 3.144, 13.836], [6.057, 2.378, 22.314], [2.114, 2.21, 18.388], [6.211, 4.31, 18.463], [8.313, 7.481, 18.123], [2.504, 4.27, 18.099], [6.052, 6.377, 20.715], [1.628, 4.572, 16.317], [0.807, 4.961, 21.198], [2.555, 3.844, 20.916], [7.806, 8.766, 22.738], [0.806, 3.523, 22.732], [5.97, 2.271, 18.09], [9.555, 7.622, 22.306], [9.83, 9.838, 16.689], [10.2, 2.285, 16.746], [0.684, 10.252, 19.055], [0.404, 7.575, 18.665], [2.64, 9.174, 17.3], [9.63, 5.902, 18.382], [4.305, 10.213, 21.214], [8.642, 8.667, 14.336], [9.558, 6.374, 20.719], [2.754, 7.715, 15.814], [7.806, 10.214, 21.216], [6.057, 3.849, 20.919], [7.807, 1.081, 22.691], [2.556, 2.376, 22.314], [0.805, 10.213, 21.215], [9.559, 3.844, 20.914], [7.809, 4.96, 21.195], [0.809, 1.079, 22.691], [4.303, 8.764, 22.734], [10.441, 3.796, 15.532], [4.307, 1.078, 22.69], [8.006, 4.825, 19.102], [4.27, 4.544, 19.077], [9.54, 5.217, 16.537], [2.243, 0.799, 15.984], [6.056, 9.102, 20.926], [7.809, 3.523, 22.729], [6.056, 1.13, 20.732], [6.055, 7.62, 22.305], [3.323, 9.413, 14.805], [0.879, 0.906, 17.366], [1.054, 7.492, 15.004], [4.305, 4.96, 21.197], [2.554, 9.099, 20.923], [6.009, 6.207, 17.697], [9.556, 1.125, 20.733], [0.812, 4.854, 19.038], [7.804, 6.326, 22.669], [4.548, 8.214, 19.057], [9.481, 9.067, 18.617], [5.326, 8.098, 16.24], [4.261, 0.502, 19.159], [4.305, 3.521, 22.73], [5.419, 2.352, 16.016], [2.604, 7.921, 18.896], [5.713, 5.903, 15.717], [3.413, 10.272, 16.324], [4.913, 0.348, 16.319], [5.596, 1.233, 19.162], [7.171, 6.46, 14.582], [5.799, 9.82, 14.062], [6.776, 2.172, 14.071], [0.322, 6.51, 14.169], [7.271, 9.64, 16.367], [2.527, 1.582, 14.716], [3.696, 9.999, 12.332], [3.767, 3.345, 16.475], [9.506, 6.526, 13.26], [5.544, 3.398, 12.653], [3.007, 1.342, 19.281], [1.663, 2.751, 14.392], [10.002, 4.561, 12.213], [5.837, 9.59, 15.647]]}, "notes_on_the_results": {"known_limit": "Where our DFT code holds a lanthanide's 4f shell in the core, it uses pslibrary's PAW files with an added f projector. That projector was set by agreement with VASP, so a repeat in VASP isn't wholly independent. "}, "run_times": ["melt and quench of 2 cells with the learned potential PET-MAD, 64 runs (161 atoms): 2,638 to 6,477 s each on 4 vCPUs (AMD EPYC, Intel Xeon).", "r²SCAN relaxation in our DFT code, 128 runs (161 atoms): 132 to 972 s each on 16 vCPUs (AMD EPYC, Intel Xeon).", "HSE06 single point in our DFT code, 4 runs (161 atoms): 801 to 875 s each on 16 vCPUs (AMD EPYC, Intel Xeon)."]}